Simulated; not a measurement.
{"formula": "Pb0.25Mn0.75S", "space_group": "Fm-3m", "property": "random alloy", "of": {"alloy": "Pb1-xMnxS", "x": 0.75}, "method": {"name": "r²SCAN+rVV10 on a special quasirandom cell of 64 atoms, at 0 K and without the entropy of mixing; the gap is HSE06's without spin–orbit coupling, from that cell's highest filled level to its lowest empty one", "program": "The DFT code, and icet 4.0 for the arrangement", "known_error": "In our tests on 44 magnetic insulators of 3d metals, HSE06 missed the measured gap, mostly an edge of absorption, by 0.7 eV on average, and was usually too wide."}, "notes": ["The gap is that of one small arrangement, whose outermost levels may lie on a few atoms, so it can differ in a larger cell.", "The cell's spins were started in the antiferromagnetic order that was found for MnS. No other start was tried, so a lower state may exist, and a real alloy's spins may be disordered. The mixing energy is taken from each end member's own lowest state, which for PbS has no moments.", "Without a U, r²SCAN's gap in a compound with moments on an open d shell can be several times too narrow, or missing.", "r²SCAN+rVV10 can choose the wrong magnetic order for an end member, or give one to a crystal that really has none.", "Spin–orbit coupling is left out, which may narrow the gap.", "The distances are means over each shared site's 6 nearest atoms.", "Our list of phases has no other structure of this formula, so none was compared."], "structure": {"cell": {"a": 5.393}, "sites": [[{"Pb": 0.25, "Mn": 0.75}, "4a", 0, 0, 0], ["S", "4b", 0.5, 0.5, 0.5]], "relaxed_in": "r²SCAN+rVV10", "starting_structure": "one between the relaxed PbS and MnS, both begun in the structure of PbS, which is a measured one from the Crystallography Open Database"}, "values": {"band_gap_eV": 1.79, "mixing_energy_meV_per_atom": 77.9, "interaction_parameter_eV_per_shared_site": 0.831, "formation_energy_eV_per_atom": -0.907, "net_spin_moment_μB_per_atom": 0.0, "mean_sizes_of_spin_moments_in_atomic_spheres_μB": {"Mn": 4.28}, "density_g_per_cm3": 5.3, "volume_Å3_per_atom": 19.59, "volume_above_vegards_law_percent": 2.7, "mean_nearest_neighbour_distances_Å": {"Pb–S": 2.89, "Mn–S": 2.65}}, "ground_state": {"method": "r²SCAN+rVV10", "program": "dft", "energy_above_hull_meV_per_atom": 88}, "notes_on_the_results": {"notes": ["Among measured and predicted phases the hull is of MnS (F-43m) and PbS (Fm-3m), and lies 10 meV per atom below the end members in this structure, from which the mixing energy is taken.", "The search for the arrangement kept half of the Mn atoms on the sites of each direction of spin, as a random alloy has them on average.", "The structure is the supercell's average, in PbS's symmetry, and the atoms lie up to 0.56 Å from its sites. A learned potential took the relaxation's first steps, and DFT finished it.", "The formation energy is relative to antiferromagnetic δ-Mn (lower in r²SCAN+rVV10 than its usual form), fcc Pb and orthorhombic S₈.", "The MnS on the hull lies 13 meV per atom below its usual form, which is in space group Fm-3m (COD 9008675)."]}, "run_times": {"this_property": ["r²SCAN+rVV10 single point, 13 runs: from 3 s (2 atoms, 6×6×6 k-mesh) to 12 s (4 atoms, 864 k-points, spin-polarised, light settings) on 4 vCPUs, summing to 95 s.", "r²SCAN+rVV10 single point, 2 runs (spin-polarised): 7 s (8 atoms, 432 k-points, light settings) and 11 min (64 atoms, 36 k-points) on 16 vCPUs.", "r²SCAN+rVV10 relaxation, 6 runs: from 5 s (2 atoms, 7×7×7 k-mesh, 5 steps) to 10 s (4 atoms, 108 k-points, spin-polarised, 6 steps) on 4 vCPUs, summing to 42 s.", "r²SCAN+rVV10 relaxation, 2 runs (spin-polarised): 7 s (2 atoms, 18×18×18 k-mesh, 3 steps) and 5.8 min (64 atoms, 18 k-points, 7 steps) on 16 vCPUs.", "r²SCAN+rVV10 single point with band energies, 4 runs: from 3 s (2 atoms, 432 k-points, bands at 12 k-points) to 10 s (4 atoms, 500 k-points, bands at 99 k-points, spin-polarised) on 4 vCPUs, summing to 29 s.", "r²SCAN+rVV10 single point with band energies, 2 runs (64 atoms, 36 k-points, spin-polarised): 7.5 min (bands at 60 k-points) and 13 min (bands at 54 k-points) on 16 vCPUs (Intel Xeon).", "r²SCAN+rVV10+SOC single point with band energies, 2 runs (2 atoms, 6×6×6 k-mesh): 3 s (bands at 7 k-points) and 6 s (with a search for the band edges over many further k-points) on 4 vCPUs.", "The learned potential PET-OMat, first guess at the structure, which DFT may not use (2 atoms): 9 s on 4 vCPUs (Intel Xeon).", "The learned potential PET-OMat, relaxations of the shaken end members, with the choice of their supercell (64 atoms): 21 s on 4 vCPUs (Intel Xeon).", "icet and the learned potential PET-OMat, search for a special quasirandom structure, and its relaxation to start DFT from, 2 runs (64 atoms): 75 to 93 s each on 4 vCPUs.", "HSE06 single point with band energies (64 atoms, 8 k-points, bands at 3 k-points, spin-polarised): 22 min on 32 vCPUs (Intel Xeon).", "Together these used 22 vCPU-hours.", "Of these, the runs added for a random alloy's supercell (methods run: r²SCAN+rVV10, a learned potential, HSE06) used 22 vCPU-hours.", "A calculation may also rest on runs that weren't added for it.", "Its runs, timed or not, include those on its pure end members."]}}